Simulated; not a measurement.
{"property": "binding of a point defect to a dislocation", "host": "InP", "host_structure": "zinc-blende", "dislocation": "90° Shockley partial", "burgers_vector": "1/6⟨112⟩, 2.41 Å long", "line": "⟨110⟩", "glide_plane": "{111}", "core": "P core", "form": "glide set, with the double-period reconstruction", "defect": "interstitial F", "series": ["Interstitials at the 90° Shockley partial (P core; double period) in InP, by defect", "Interstitial F at the dislocations of InP, by dislocation"], "definition": "The defect's energy in the perfect crystal less that at its best place found at the core, each over the same cell without it, so that a positive value means attraction. The defect is defined by the atoms added and removed, and may take any shape. The main value has the Fermi level at the middle of each method's own gap, and on each side the charge that HSE06 makes stable there, among those found. The cores' own bands keep their filling.", "cell": "A periodic cell of 576 atoms, 16.7 Å long along the line, has two straight dislocations of opposite sign, joined by a ribbon of intrinsic stacking fault. Each lies 20 Å from the nearest other, and the cell was strained to cancel its mean stress, except along the line. The two cores are chemically unlike, and can carry opposite charges, which shifts each one's electrostatic potential. One dislocation takes the defect.", "method": "Plane-wave PAW DFT in our DFT code, at 0 K, with no vibrations or spin–orbit coupling. Every run has a cutoff of 330 eV (the middle of its fade, and below the program's default for many elements) and Gaussian smearing of 0.01 eV. r²SCAN relaxed the structures, at its own lattice. The values in HSE06 and a dielectric-dependent r²SCAN hybrid (10.3% exact exchange, which is 1/ε∞ in r²SCAN) are single points on those. Each supercell's energy follows our DFT code's search for lower electronic states, magnetic ones included. The reference is a perfect supercell of 576 atoms with the same length along the line. Forces are under 0.02 eV/Å, at the k-point (¼, ¼, ¼). Charged cells have Kumagai and Oba's correction, with r²SCAN's static permittivity (a mean of 12.7), and the two cells are aligned by the potential at the atoms farthest from the cores. A charge counts only where our own test finds its carriers bound to the defect, and not spread through the cell or along a core. A carrier that only a hybrid's own relaxation would trap is missed.", "search": "At the core the learned potential PET-MAD made 96 relaxations, from unlike hollows and other places and from random leaps. At each charge of the main search another learned potential relaxed 76 starts. DFT relaxed 13 structures: the lowest of those, and at other charges its own lowest and some with a bond opened. The perfect crystal was searched likewise, with 6 in DFT.", "known_errors": "This kind of calculation missed its small check against measurements. In Si, r²SCAN binds neutral O 44% and neutral B 90% more strongly than measured, and neutral Au 53% more weakly, though measurements average over sites. A weaker check of sites, mostly against images of nitride alloys, passed with 9 of 10: in eight cases in GaN, AlN and diamond (four from one experiment) r²SCAN puts the solute on the observed side of the core, as its size alone would, and in GaN it picks the dislocation that gathers more Al, but not the one that gathers more Mg. Binding energies in other hosts, and the charge levels, are unchecked. In 15 repeats, a cell with 1.8 times the atoms changed r²SCAN's binding by 0.025 eV (3%) on average, and by up to 0.08 eV (20%) for a charged dopant in GaAs. In 5, a longer line changed it by 0.016 eV (1%) on average. In 29 random cases, two searches from different seeds, one twice as wide and neither with exchanges of atoms, gave main values within 0.05 eV in 25. For a vacancy and an interstitial in SiC they differed by 0.6 and 0.7 eV (19 and 66%). In 6 cases the energy at some charge differed by over 0.1 eV, so the other charges and the levels are less sure. On 67 bindings in 14 semiconductors, r²SCAN in VASP differed by 0.024 eV (2%) on average, and at most by 0.18 eV (43%), for Cu in InP. That leaves out five in which VASP ended in another spin state, and those in which it gave no value. In 58 tests of r²SCAN, PBEsol and RPBE on small cells, these settings gave forces within 0.5% of those at 600 eV with the default cores.", "doubts": ["A charged defect's binding here includes the electrostatic potential of a charged line, which depends on the distance to the other core, and in a real crystal on its screening."], "charge": {"at_the_core": -1, "in_the_perfect_crystal": -1}, "binding_energy_eV": {"r²SCAN": 0.81, "HSE06": 0.85, "dielectric-dependent r²SCAN hybrid": 0.83}, "agreement": "All find attraction. They span 0.04 eV, or 5% of their mean size.", "by_charge": {"+1": {"r²SCAN at the core": "changes the other dislocation's bonds, probably by passing carriers to it", "r²SCAN in the perfect crystal": "1 P at 1.68 Å, 0.0 μB"}, "0": {"r²SCAN at the core": "leaves holes in a band", "r²SCAN in the perfect crystal": "leaves holes in a band"}, "−1": {"r²SCAN at the core": "3 In at 2.26–2.80 Å, 0.0 μB", "r²SCAN in the perfect crystal": "4 In at 2.41 Å, 0.0 μB", "binding_eV": {"r²SCAN": 0.81, "HSE06": 0.85}}, "−2": {"r²SCAN at the core": "3 In at 2.28–2.77 Å, 1.0 μB, but not stable while the clean core is neutral, so the core itself may hold these carriers", "r²SCAN in the perfect crystal": "not calculated"}, "−3": {"r²SCAN at the core": "3 In at 2.28–2.73 Å, 0.0 μB, but not stable while the clean core is neutral, so the core itself may hold these carriers", "r²SCAN in the perfect crystal": "not calculated"}}, "charge_levels": {"about": "Transitions between the charges that count, in eV above the perfect crystal's valence edge, so with no shallow, hydrogen-like ones. HSE06 has only the charges that r²SCAN makes stable in or near its gap, at the core or in the crystal. The core's are given only within the window in which the clean core stays neutral, as judged by the clean array's bands and by opening a bond to trap two carriers. Here it's narrowed by a deeper trap, which separate runs found by relaxing a guest's charged form without the guest.", "r²SCAN": {"crystal's_gap": 1.03, "in_the_perfect_crystal": "none found", "window": [0.49, 0.97], "at_the_core": "none found", "binding_eV_with_the_Fermi_level_at_the_window's_ends": [0.81, 0.81]}, "HSE06": {"crystal's_gap": 1.36, "in_the_perfect_crystal": {"+1/−1": 0.38}, "window": [0.55, 1.23], "at_the_core": "none found", "binding_eV_with_the_Fermi_level_at_the_window's_ends": [0.85, 0.85]}}, "by_place": {"about": "r²SCAN's binding at each unlike place that it relaxed, with the charge −1 there and in the perfect crystal.", "columns": ["x from the core's middle (Å)", "y", "the clean site's volume (% over the crystal's)", "nearest atoms", "binding (eV)"], "rows": [[-1.2, 1.3, 1.8, "3 In at 2.26–2.80 Å", 0.81], [1.4, 1.2, 1.1, "3 In at 2.23–2.73 Å", 0.78], [5.2, 1.7, 0.8, "3 In at 2.20–2.66 Å", 0.47], [-0.9, -0.6, -2.0, "2 In + 1 P at 2.25–2.66 Å", 0.46]]}, "structures_in_r²SCAN": {"about": "Of the main states. Atoms are given in Å from the guest, with z along the line, and at the core y normal to {111}. The crystal's nearest neighbours are 2.56 Å apart. An interstitial's clean site is the six nearest atoms of the clean cell. A Löwdin charge depends on its basis, and suits only a comparison of the two places.", "clean_core": {"period_ang": 8.35, "in_8.35_ang_of_line": {"rings_of_3_4_5_or_7_atoms": {"5": 4, "7": 8}, "atoms_without_their_four_usual_neighbours": {"P bonded to 3 In and 1 P": 4}}, "shortest_and_longest_bonds_ang": {"In–P": [2.49, 2.71], "P–P": [2.24, 2.24]}, "least_and_greatest_bond_angle_deg": [92, 133]}, "at_the_core": {"ang_from_the_core's_middle": 1.8, "side": "away from the extra half-plane (stretched)", "clean_site's_Voronoi_volume_percent_over_the_crystal's": 1.8, "electron's_potential_energy_at_the_clean_site_over_the_far_atoms'_eV": -0.5, "nearest_atoms": "3 In at 2.26–2.80 Å", "host_atoms_that_moved_over_0.3_bonds": 0, "Lowdin_charge_e": -0.55, "moment_added_to_the_cell_muB": 0.0, "charge_correction_eV": 0.05, "atoms": ["F 0.00 0.00 0.00", "In 1.88 -0.26 -1.22", "In -2.27 -0.32 -0.04", "In 0.56 -0.39 2.71", "P 2.28 -1.42 1.14", "In 0.10 2.95 0.27", "P -1.76 -1.32 2.23", "P -1.62 -1.48 -2.31", "P 1.49 2.22 -1.78", "P -2.38 2.23 0.13", "P 0.48 -1.43 -3.06", "P 1.27 2.10 2.42", "In 1.45 -3.86 0.49"]}, "in_the_perfect_crystal": {"nearest_atoms": "4 In at 2.41 Å", "host_atoms_that_moved_over_0.3_bonds": 0, "Lowdin_charge_e": -0.54, "moment_added_to_the_cell_muB": 0.0, "charge_correction_eV": 0.06, "atoms": ["F 0.00 0.00 0.00", "In 0.00 2.41 0.00", "In -2.27 -0.80 0.00", "In 1.14 -0.80 -1.97", "In 1.14 -0.81 1.97", "P 1.24 1.75 2.15", "P -1.24 -1.75 -2.15", "P 1.24 1.75 -2.15", "P -1.24 -1.75 2.15", "P 2.48 -1.75 0.00", "P -2.48 1.75 0.00"]}}, "run_times": ["r²SCAN relaxation of the host alone in the dipole's cell, with a search for lower electronic states, in our DFT code (576 atoms): 53 s on one H100.", "a search of a defect's sites and shapes, with the learned potential PET-MAD, 2 runs (576 atoms): 221 to 271 s each on 16 vCPUs (Intel Xeon).", "r²SCAN relaxation of the defect in the dipole's cell, with a search for lower electronic states, in our DFT code, 13 runs (577 atoms): 49 to 492 s each on one H100.", "relaxations with a learned potential, and not DFT, 10 runs (577 atoms): 7 to 19 s each on one shared H100.", "r²SCAN relaxation of the host after the guest has left, in the dipole's cell, with a search for lower electronic states, in our DFT code (576 atoms): 67 s on one H100.", "HSE06 single point of the defect in the dipole's cell, with a search for lower electronic states, in our DFT code (577 atoms): 136 s on one H100.", "HSE06 single point of the host alone in the dipole's cell, with a search for lower electronic states, in our DFT code (576 atoms): 114 s on one H100.", "r²SCAN relaxation of carriers that the clean core traps, in the dipole's cell, with a search for lower electronic states, in our DFT code (576 atoms): 789 s on one H100.", "r²SCAN relaxation of carriers that the clean core traps, in the dipole's cell, with a search for lower electronic states, in our DFT code (576 atoms): 63 s on one H200.", "HSE06 single point of carriers that the clean core traps, in the dipole's cell, with a search for lower electronic states, in our DFT code (576 atoms): 121 s on one H100.", "dielectric-dependent r²SCAN hybrid single point of the defect in the dipole's cell, with a search for lower electronic states, in our DFT code (577 atoms): 162 s on one H100.", "dielectric-dependent r²SCAN hybrid single point of the host alone in the dipole's cell, with a search for lower electronic states, in our DFT code (576 atoms): 139 s on one H200.", "r²SCAN relaxation of the host alone in the perfect supercell, with a search for lower electronic states, in our DFT code (576 atoms): 46 s on one H100.", "r²SCAN relaxation of the defect in the perfect supercell, with a search for lower electronic states, in our DFT code, 6 runs (577 atoms): 50 to 100 s each on one H100.", "HSE06 single point of the defect in the perfect supercell, with a search for lower electronic states, in our DFT code, 2 runs (577 atoms): 124 to 135 s each on one H100.", "HSE06 single point of the host alone in the perfect supercell, with a search for lower electronic states, in our DFT code (576 atoms): 111 s on one H200.", "dielectric-dependent r²SCAN hybrid single point of the defect in the perfect supercell, with a search for lower electronic states, in our DFT code (577 atoms): 168 s on one H100.", "dielectric-dependent r²SCAN hybrid single point of the host alone in the perfect supercell, with a search for lower electronic states, in our DFT code (576 atoms): 148 s on one H200."]}